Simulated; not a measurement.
{"formula": "CsPtO2", "space_group": "Cmcm", "property": "orbital make-up of the electronic states", "method": {"name": "r²SCAN+rVV10, with Löwdin's projections of the states", "program": "our DFT code", "known_error": "In our tests on 61 crystals, our DFT code and VASP agreed within 0.05 eV on a centre and 1 point on a share nine times in ten, but another choice of orbitals often changes a share by 10 to 60% of itself, and typically moves a centre by 0.1 eV, or by 0.3 for an early metal's d and 0.7 for a metal's p."}, "notes": ["Our DFT code projects the states on free atoms' orbitals, made orthogonal by Löwdin's method, and our own script averages over energy, so counts and shares are approximate.", "A shell's centre is the mean energy of the middle 80% of its filled states, over all its element's atoms, and its marks are the means around their 10% and 90% points. Its count includes its share of the bonds, so a formally empty shell has one too.", "What a shell has below the lowest energy that is counted, as in the 2s bands of N, O and F, is left out, so its count can be short.", "Energies are from the valence-band top, and states are counted down to −12 eV, or −17 for Cs 5p. A shell may have gaps between its marks, so its centre is a mean and needn't be a level. Weight in a distant band can pull a mark far out, and the centre too.", "The shares of the highest filled and the lowest empty state are means over any states that are degenerate with them. Those within 0.3 eV can differ, since a flatter band nearby can outweigh that state.", "The rest of the states lies in shells that aren't named, such as most elements' outer s, or in no orbital, as between the atoms. Most metals' empty p shells aren't projected on, so their neighbours' counts and shares take in part of that weight.", "The empty d shell of Cs isn't projected on, so the other atoms' shares take in part of that weight.", "These states are calculated without spin–orbit coupling, which would split Cs 5p and Pt 5d.", "The remaining notes are on the crystal's structure and ground state.", "r²SCAN+rVV10 can choose the wrong magnetic order, or give one to a crystal that really has none."], "caution": "The crystal's structure or ground state is in some doubt; see the notes after the results.", "structure": {"cell": {"a": 5.104, "b": 12.312, "c": 6.063}, "sites": [["Cs", "4c", 0, 0.1915, 0.25], ["Pt", "4c", 0, 0.4971, 0.25], ["O", "8f", 0, 0.3982, 0.5056]], "relaxed_in": "r²SCAN+rVV10", "starting_structure": "a calculated one from the Alexandria database"}, "values": {"filled_shells": {"Cs 5p": {"electrons_per_atom": 5.9, "centre_eV": -7.98, "lower_mark_eV": -8.3, "upper_mark_eV": -6.7}, "Pt 5d": {"electrons_per_atom": 8.0, "centre_eV": -2.85, "lower_mark_eV": -6.3, "upper_mark_eV": -0.4}, "O 2p": {"electrons_per_atom": 4.9, "centre_eV": -3.7, "lower_mark_eV": -6.6, "upper_mark_eV": -0.7}}, "shares_within_0.3_eV_of_the_valence_band_top_percent": {"Pt 5d": 49, "O 2p": 48, "the rest": 3}, "shares_within_0.3_eV_of_the_conduction_band_bottom_percent": {"O 2p": 52, "Pt 5d": 45, "the rest": 3}, "shares_of_the_highest_filled_state_percent": {"O 2p": 50, "Pt 5d": 46, "the rest": 3}, "shares_of_the_lowest_empty_state_percent": {"O 2p": 51, "Pt 5d": 45, "the rest": 4}}, "ground_state": {"method": "r²SCAN+rVV10", "program": "our DFT code", "energy_above_hull_meV_per_atom": 42, "magnetic_order": "antiferromagnetic"}, "notes_on_the_results": {"notes": ["The highest energy at which Cs 5p holds most of the states is −7.56 eV, and the next band begins 0.50 eV above that.", "The remaining notes are on the crystal's structure and ground state.", "In its magnetic order, a distortion strains the crystal by up to 0.7% and shifts atoms by up to 0.01 Å, which is averaged out in the structure that is given.", "Where a spin is spread over several atoms, as here, the gap in r²SCAN+rVV10 was typically about half of HSE06's in our tests."]}, "run_times": {"this_property": ["Our DFT code, r²SCAN+rVV10 single point with density of states (16 atoms, 80 k-points, 576-point k-mesh for the density of states, spin-polarised): 65 s on 16 vCPUs (AMD EPYC)."]}}